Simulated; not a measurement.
{"material": "amorphous Ti₃₀Ga₂₉Ge₂₁Si₂₀ oxide", "family": "optical oxide films and glasses", "design": {"base": "Ti", "second": "Ge", "second_percent": 21, "third": "Ga", "third_percent": 29, "fourth": "Si", "fourth_percent": 20}, "nominal_atomic_percent": {"Ga": 10.16, "Ge": 7.36, "O": 64.97, "Si": 7.01, "Ti": 10.51}, "method": "One cell of this glass, which learned potentials quenched from the melt and DFT then relaxed. One cell's values scatter about the glass's. Springs kept the hot anions from pairing. So fast a quench leaves more disorder than a real glass has, and the composition may really crystallise or unmix. VASP then calculated the cells in r²SCAN+rVV10 at one k-point, without spin. A cell counts as relaxed if no force is over 0.15 eV/Å. A learned potential proposes how the ions follow a strain or a field, and directions in which it slides are pinned. That can leave one cell's modulus a fifth too high. The moduli are Voigt's averages, an upper bound. Neighbours are counted within 1.32 times the cation's usual distance to its three nearest anions, and their means are over the cations. The mean bond length averages each kind of bond's median. The formation energy is from the elements' crystals and molecules, whose runs had their own cutoff and k-meshes, with no correction. The electrons' responses are plain r²SCAN's. The spectrum is of independent electrons on a finer mesh, with the empty bands raised by HSE06's shift. Tauc's line is fitted where α is 30,000 to 200,000 per cm, and no gap is given where it ends well below the cells' lowest transitions. The index is at 633 nm, from ε∞ in a finite field, with that spectrum's dispersion.", "check_against_measurements": {"summary": "Against measurements on dense films and bulk glasses of oxides and oxynitrides, this method's mean error, and its root-mean-square error in a change, were: density 1% low and 5% (45 cases); Young's modulus 18% low and 21% (29 cases); index 1% high and 3% (34 cases); dielectric constant κ 3% low and 37% (76 cases); Tauc gap 13% low and 23% (31 cases, and 1 with no value). Over amorphous materials of all sorts, they were 1% high and 2% for 50 bond lengths, and 1% high and 13% for 53 coordination numbers. No formation energy or thermal conductivity was compared.", "properties": {"density": {"bar": "met", "least_change_taken_as_resolved": "12%"}, "Young's modulus": {"bar": "missed, with an error in a change of 21% (23% among films), against a bar of 11% and 64% for predicting no change", "least_change_taken_as_resolved": "26%"}, "refractive index": {"bar": "missed, with an error in a change of 4.1% among films, against a bar of 3.5% and 19% for predicting no change", "least_change_taken_as_resolved": "7%"}, "dielectric constant κ": {"bar": "missed, with an error in a change of 37% (45% among films), against a bar of 15% and 90% for predicting no change", "least_change_taken_as_resolved": "57%"}, "Tauc gap": {"bar": "missed, with an error in a change of 23%, against a bar of 9% and 39% for predicting no change", "least_change_taken_as_resolved": "26%"}, "mean bond length": {"bar": "missed, with an error in a change of 2.7% among films, against a bar of 2% and 22% for predicting no change", "least_change_taken_as_resolved": "4%"}, "mean coordination number": {"bar": "missed, with an error in a change of 13% (15% among films), against a bar of 10% and 69% for predicting no change", "least_change_taken_as_resolved": "17%"}}}, "atoms_in_the_cell": {"Ga": 10, "Ge": 7, "O": 65, "Si": 7, "Ti": 11}, "density_g_per_cm3": 3.802, "youngs_modulus_gpa": 79.571, "mean_coordination": 4.543, "mean_bond_length_angstrom": 1.82, "formation_energy_ev_per_atom": -2.531, "static_dielectric_constant": 10.76, "refractive_index": 1.869, "tauc_gap_ev": 4.683, "bulk_modulus_gpa": 59.107, "shear_modulus_gpa": 31.189, "electronic_dielectric_constant": 3.378, "hse06_gap_between_levels_at_gamma_ev": 4.596, "failures": [], "structure_from_the_learned_potential": {"cubic_cell_side_angstrom": 10.919, "positions_angstrom": {"Ga": [[8.879, 6.862, 8.628], [1.584, 5.444, 0.496], [4.462, 10.775, 1.309], [9.732, 2.659, 1.493], [10.399, 9.066, 9.695], [0.528, 1.46, 3.779], [2.351, 5.119, 5.428], [2.814, 8.194, 5.73], [7.157, 1.518, 8.636], [9.96, 10.324, 1.908]], "Ge": [[1.556, 9.034, 0.894], [5.232, 9.405, 9.404], [0.638, 2.186, 9.359], [6.107, 0.553, 4.148], [5.163, 0.475, 6.923], [1.427, 6.769, 8.454], [9.392, 5.465, 0.477]], "O": [[7.384, 6.046, 7.883], [1.597, 7.257, 1.1], [6.37, 2.049, 0.56], [8.927, 1.039, 1.569], [2.129, 6.967, 4.534], [1.542, 3.493, 8.666], [8.329, 9.537, 1.405], [10.326, 1.778, 8.239], [10.012, 10.037, 8.296], [0.043, 2.509, 0.122], [8.633, 8.308, 9.99], [10.766, 7.256, 9.072], [5.839, 2.127, 6.914], [3.079, 9.664, 1.346], [8.59, 5.298, 4.529], [1.966, 8.257, 7.526], [6.998, 6.953, 5.472], [2.528, 9.898, 5.251], [7.838, 0.712, 4.366], [1.839, 1.11, 10.055], [6.246, 4.448, 5.68], [8.315, 5.616, 10.017], [10.9, 9.883, 0.392], [2.425, 3.818, 0.799], [10.392, 2.895, 3.259], [6.141, 5.596, 3.349], [8.71, 9.137, 4.807], [8.116, 0.829, 7.303], [1.332, 1.163, 2.178], [1.554, 10.816, 7.532], [3.762, 9.895, 8.524], [5.203, 2.045, 4.29], [5.639, 10.442, 5.527], [8.023, 0.59, 10.028], [1.571, 9.071, 9.819], [2.423, 5.924, 9.662], [4.374, 7.453, 6.182], [10.226, 0.015, 3.609], [5.727, 10.223, 0.013], [9.288, 7.051, 1.29], [0.651, 4.514, 4.999], [5.662, 5.146, 10.825], [0.672, 8.987, 2.561], [3.848, 1.534, 0.877], [1.924, 5.713, 7.179], [10.891, 5.146, 10.65], [3.775, 4.676, 4.263], [6.709, 7.564, 0.904], [4.989, 5.588, 8.184], [5.855, 10.855, 2.53], [9.455, 7.303, 6.875], [4.484, 7.969, 10.286], [1.468, 1.475, 5.268], [4.067, 6.298, 1.983], [6.124, 8.424, 8.242], [3.434, 3.876, 6.604], [7.054, 3.263, 9.049], [10.07, 0.255, 5.978], [4.858, 3.779, 2.07], [4.177, 3.385, 9.56], [8.924, 4.288, 1.667], [0.657, 5.429, 2.462], [10.366, 6.932, 4.092], [5.802, 0.157, 8.522], [3.582, 1.09, 6.552]], "Si": [[2.196, 9.648, 8.446], [9.649, 0.467, 7.54], [8.202, 8.095, 0.665], [2.222, 0.33, 6.079], [9.094, 10.697, 4.787], [4.629, 5.103, 2.953], [6.987, 5.487, 4.708]], "Ti": [[6.56, 4.92, 9.156], [3.139, 4.345, 8.447], [0.929, 7.219, 3.087], [4.901, 3.099, 0.423], [7.329, 0.474, 0.665], [4.944, 3.186, 5.713], [10.393, 4.771, 3.759], [5.776, 6.978, 7.176], [5.125, 6.799, 0.539], [8.906, 7.364, 5.254], [2.006, 2.035, 0.779]]}}, "structure_relaxed_by_dft": {"cubic_cell_side_angstrom": 10.904, "positions_angstrom": {"Ga": [[8.85, 6.855, 8.604], [1.591, 5.426, 0.515], [4.467, 10.733, 1.296], [9.716, 2.652, 1.494], [10.345, 9.063, 9.681], [0.551, 1.475, 3.787], [2.345, 5.127, 5.431], [2.787, 8.203, 5.719], [7.18, 1.495, 8.666], [9.965, 10.281, 1.927]], "Ge": [[1.545, 9.033, 0.865], [5.242, 9.384, 9.372], [0.648, 2.152, 9.36], [6.107, 0.569, 4.139], [5.192, 0.486, 6.921], [1.426, 6.778, 8.463], [9.379, 5.447, 0.46]], "O": [[7.355, 6.025, 7.852], [1.557, 7.253, 1.094], [6.383, 2.025, 0.531], [8.915, 1.025, 1.585], [2.088, 6.968, 4.522], [1.557, 3.46, 8.668], [8.318, 9.508, 1.43], [10.276, 1.761, 8.278], [10.033, 9.977, 8.216], [0.066, 2.459, 0.143], [8.58, 8.309, 9.972], [10.733, 7.243, 9.077], [5.861, 2.147, 6.913], [3.081, 9.617, 1.368], [8.559, 5.283, 4.509], [1.925, 8.268, 7.508], [6.981, 6.972, 5.437], [2.513, 9.916, 5.242], [7.834, 0.782, 4.358], [1.855, 1.064, 10.041], [6.202, 4.485, 5.699], [8.29, 5.608, 9.988], [10.874, 9.908, 0.358], [2.436, 3.795, 0.814], [10.406, 2.912, 3.248], [6.101, 5.591, 3.344], [8.686, 9.186, 4.835], [8.085, 0.767, 7.302], [1.389, 1.137, 2.204], [1.564, 10.842, 7.534], [3.766, 9.858, 8.483], [5.191, 2.058, 4.287], [5.655, 10.428, 5.52], [8.072, 0.54, 10.025], [1.593, 9.038, 9.812], [2.431, 5.912, 9.661], [4.334, 7.411, 6.164], [10.219, 0.047, 3.614], [5.748, 10.179, 0.016], [9.291, 7.041, 1.269], [0.622, 4.537, 5.028], [5.652, 5.14, 10.804], [0.625, 8.992, 2.531], [3.862, 1.506, 0.829], [1.923, 5.71, 7.19], [10.884, 5.098, 10.632], [3.734, 4.656, 4.237], [6.694, 7.527, 0.92], [4.969, 5.578, 8.169], [5.857, 10.839, 2.527], [9.436, 7.289, 6.853], [4.491, 7.941, 10.24], [1.507, 1.533, 5.272], [4.018, 6.246, 1.952], [6.129, 8.404, 8.19], [3.421, 3.875, 6.601], [7.075, 3.251, 9.05], [10.074, 0.335, 5.968], [4.871, 3.741, 2.06], [4.207, 3.389, 9.537], [8.877, 4.273, 1.642], [0.642, 5.427, 2.469], [10.312, 6.954, 4.067], [5.795, 0.158, 8.535], [3.611, 1.105, 6.55]], "Si": [[2.191, 9.652, 8.436], [9.635, 0.455, 7.533], [8.179, 8.077, 0.671], [2.236, 0.368, 6.082], [9.084, 10.746, 4.791], [4.602, 5.066, 2.932], [6.962, 5.488, 4.696]], "Ti": [[6.53, 4.899, 9.131], [3.134, 4.343, 8.44], [0.898, 7.219, 3.071], [4.905, 3.074, 0.405], [7.341, 0.458, 0.675], [4.932, 3.178, 5.723], [10.361, 4.767, 3.777], [5.759, 6.958, 7.14], [5.104, 6.78, 0.535], [8.881, 7.406, 5.235], [2.019, 2.013, 0.79]]}}, "run_times": ["melt and quench on the learned potential PET-MAD-S 1.6 (with VASP's single points, to correct its pressure), 6 runs (97 to 100 atoms): 3,817 to 7,895 s each on 4 vCPUs (AMD EPYC, Intel Xeon).", "r²SCAN+rVV10 relaxation in VASP, 6 runs (97 to 100 atoms): 999 to 3,384 s each on 16 vCPUs (AMD EPYC, Intel Xeon).", "r²SCAN response to a field in VASP, 4 runs (97 to 100 atoms): 1,052 to 2,341 s each on 16 vCPUs (AMD EPYC, Intel Xeon).", "r²SCAN+rVV10 force constants in VASP, 4 runs (97 to 100 atoms): 1,292 to 1,660 s each on 16 vCPUs (AMD EPYC, Intel Xeon).", "r²SCAN+rVV10 elastic constants in VASP, 6 runs (97 to 100 atoms): 1,808 to 5,322 s each on 16 vCPUs (AMD EPYC, Intel Xeon).", "HSE06 levels in VASP, 4 runs (97 to 100 atoms): 279 to 521 s each on 16 vCPUs (AMD EPYC).", "r²SCAN optical spectrum in VASP, 4 runs (97 to 100 atoms): 505 to 1,067 s each on 16 vCPUs (AMD EPYC, Intel Xeon).", "r²SCAN response to a field in VASP (again, by damped steps, as the Born charges had missed their sum rule), 2 runs (100 atoms): 3,302 to 3,334 s each on 16 vCPUs (AMD EPYC)."]}